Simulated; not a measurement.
{"material": "amorphous Sn₈₀In₁₂W₈ oxide", "nominal_atomic_percent": {"In": 3.97, "O": 66.89, "Sn": 26.49, "W": 2.65}, "how_its_cells_were_made": "The learned potential PET-MAD-S 1.6 cooled 6 melts of about 100 atoms (starting temperature 3300 to 3700 K) at 72 to 82 K/ps, with its pressure corrected to DFT's, to 45% of their starting temperature, and then to 300 K in a few ps. VASP, in r²SCAN+rVV10 without spin, then relaxed each glass's atoms and volume at 0 K. Springs kept the hot anions from pairing. So fast a quench leaves more disorder than a real glass has, and the composition may really crystallise or unmix.", "cell": "Number 1 of 6. One cell's values scatter about the glass's.", "atoms_in_the_cell": {"In": 4, "O": 67, "Sn": 26, "W": 3}, "structure": {"method": "A learned potential's quench, last relaxed in r²SCAN+rVV10 by our DFT code.", "cubic_cell_side_angstrom": 10.916, "positions_angstrom": {"In": [[9.61, 6.4, 10.71], [5.85, 7.01, 4.71], [8.88, 3.25, 8.45], [2.34, 2.91, 5.7]], "O": [[0.7, 8.55, 0.25], [3.3, 0.15, 10.31], [7.44, 10.71, 8.41], [9.72, 5.47, 3.91], [2.68, 8.05, 9.87], [9.95, 7.23, 1.66], [3.8, 0.77, 5.98], [4.25, 6.65, 6.17], [8.47, 10.9, 10.83], [8.68, 2.95, 4.16], [6.66, 10.89, 5.84], [1.34, 1.41, 6.79], [8.71, 5.25, 9.24], [5.72, 2.37, 4.57], [1.28, 10.5, 8.6], [1.56, 6.41, 4.97], [1.45, 5.34, 2.22], [8.85, 2.18, 1.61], [1.35, 4.43, 6.83], [3.53, 5.26, 8.7], [9.41, 9.69, 7.4], [9.96, 10.42, 2.15], [5.6, 1.39, 0.61], [2.4, 2.75, 9.3], [9.02, 4.68, 1.32], [0.52, 3.71, 4.44], [5.23, 1.41, 8.72], [6.54, 5.89, 0.53], [3.58, 5.76, 0.7], [0.82, 5.83, 10.39], [9.99, 7.85, 9.1], [5.42, 8.97, 4.23], [4.46, 8.68, 1.32], [3.26, 4.28, 4.21], [7.38, 8.39, 2.4], [7.09, 0.25, 2.73], [2.05, 7.82, 2.49], [0.01, 3.47, 9.05], [1.46, 6.85, 7.9], [9.81, 6.8, 6.45], [6.02, 9.87, 10.36], [6.35, 3.37, 2.34], [7.28, 7.76, 7.57], [7.02, 5.79, 3.42], [1.69, 10.37, 2.29], [4.06, 6.77, 3.44], [3.07, 2.29, 1.32], [3.49, 9.17, 7.65], [9.75, 1.41, 7.97], [0.39, 2.03, 2.16], [6.47, 5.19, 5.86], [6.22, 5.26, 8.47], [9.11, 10.51, 4.98], [0.11, 1.04, 10.67], [3.98, 0.3, 2.8], [7.94, 8.03, 4.89], [5.23, 3.7, 10.57], [9.03, 4.4, 6.66], [7.77, 2.61, 10.12], [10.38, 8.22, 3.91], [4.22, 3.23, 6.7], [5.24, 7.61, 9.88], [2.77, 9.16, 4.94], [0.91, 9.01, 6.56], [8.04, 8.01, 10.61], [2.18, 1.63, 4.07], [7.36, 2.26, 7.01]], "Sn": [[3.72, 9.15, 3.12], [6.75, 0.81, 9.98], [0.25, 8.81, 2.18], [0.73, 1.56, 8.76], [7.18, 3.96, 0.62], [8.22, 8.91, 8.87], [8.45, 0.5, 6.74], [10.69, 5.12, 5.69], [9.9, 8.7, 5.76], [8.68, 7.0, 3.17], [4.93, 5.65, 10.18], [7.25, 9.86, 4.15], [1.55, 4.78, 8.82], [6.32, 8.14, 0.69], [4.14, 9.38, 9.72], [5.6, 1.48, 2.65], [4.81, 5.01, 7.14], [0.89, 8.57, 9.0], [2.09, 6.97, 0.58], [5.5, 1.56, 6.57], [7.01, 3.92, 4.26], [10.04, 3.66, 2.89], [2.35, 10.57, 6.66], [8.02, 5.96, 7.48], [3.99, 2.04, 10.32], [2.54, 7.67, 6.4]], "W": [[2.55, 5.76, 3.55], [9.69, 0.79, 0.93], [2.07, 1.24, 2.4]]}}, "density": {"method": "The volume that VASP's r²SCAN+rVV10 gave after the learned potential's quench.", "known_error": "It was 4% from the measured density (root mean square) in 45 oxide glasses and dense films.", "g_per_cm3": 6.6}, "thermal_conductivity": {"method": "Calculated by the harmonic theory of Allen and Feldman, in r²SCAN+rVV10 without spin, by our plane-wave PAW DFT code. That relaxed the cell's atoms again at its volume, to 0.003 eV/Å, and found its force constants by perturbation theory, at 500 eV and Γ. They were interpolated to 4×4×4 wavevectors, with the long-ranged forces of the Born charges. A mode's diffusivity sums its couplings to the others by the heat flux, and we gave that sum's delta function a Gaussian's standard deviation of 1.1 meV, which is four spacings of the lower half of the modes. The modes have Bose–Einstein statistics, and the structure is frozen at every temperature. Anharmonicity, the long free paths of sound waves, any electrons' heat and a film's interfaces are left out.", "known_error": "It usually reads low, and it failed its check on films. For about 55 bulk oxide glasses at room temperature, it gave a median 0.8 of the measured value, and 0.65 to 1.1 for eight in ten. About a quarter of those were measured as diffusivities, which we multiplied by our own heat capacities. For 19 oxide and nitride films the median was 0.8 too, but that range was 0.5 to 1.6, and it predicted the changes between one laboratory's films no better than assuming none. In–Zn and In–Ga–Zn oxides read 0.45 to 0.75, and no oxide of Hf or Zr could be checked. Other temperatures are nearly unchecked, and the cold values can be much lower still, as Si₃N₄'s was at 100 K.", "at_300_k_w_per_m_k": 0.76, "along_x_y_and_z_at_300_k_w_per_m_k": [0.741, 0.781, 0.759], "by_temperature_w_per_m_k": {"100 K": 0.42, "150 K": 0.556, "200 K": 0.65, "250 K": 0.714, "300 K": 0.76, "400 K": 0.817, "500 K": 0.848, "600 K": 0.867}}, "dielectric_response": {"method": "Perturbation theory in r²SCAN+rVV10 by our DFT code, on a shifted 2×2×2 mesh, with the ions' part from the harmonic modes at Γ. One soft mode can dominate that part in a cell.", "known_error": "These weren't themselves checked against measurements. In 356 oxide cells both constants were a median 2% above those of a method in VASP, whose static constant erred by about 25% against measured oxides. That one was 1.6 to 1.8 times too high for five of nine films with much La or Zr, and only 0.4 to 0.6 of the four highest measured constants, those of Nb₂O₅, SrTa₂O₆, LaLuO₃ and a bismuth borate.", "electronic_dielectric_constant": 4.27, "static_dielectric_constant": 15.2, "mean_born_charges_e": {"In": 3.55, "O": -2.06, "Sn": 4.18, "W": 5.08}}, "run_times": ["r²SCAN+rVV10 relaxation, perturbation theory with a field and Allen–Feldman sums in our DFT code (100 atoms): 574 s on 16 vCPUs (AMD EPYC)."]}